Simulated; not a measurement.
{"formula": "TiO", "space_group": "P1", "property": "effective masses", "method": {"name": "r²SCAN+U without spin–orbit coupling or phonons, as the bare bands' conductivity masses, averaged over each edge's carriers at 300 K", "program": "The DFT code and BoltzTraP2 26.3.1"}, "notes": ["A carrier's mass is the harmonic mean over directions.", "The distance to the next band is the least at one k-point, among the states within 0.1 eV of the edge.", "A density-of-states mass is that of one band with both spins which would hold as many carriers.", "The moments are held in their order, which a real crystal may have lost at 300 K. Another order, even of nearly the same energy, can halve or double a heavy mass.", "These masses can depend strongly on the U, and with the same U two codes differed by a quarter in one of our tests. Real carriers in such a crystal may hop as small polarons, which are left out.", "Coordinates of k are in the reciprocal axes of the conventional cell.", "The remaining notes are on the crystal's structure and ground state.", "r²SCAN+U can choose the wrong magnetic order, or give one to a crystal that really has none.", "A U can give moments to a compound with one d electron that really has none, as it does the metal SrVO₃, and VO₂, whose ions really pair."], "caution": "Some of these results are doubtful; see the notes after them.", "values": {"electron_mass_mₑ": 1.5, "electron_masses_by_direction_mₑ": {"at 19° from [011]": 0.81, "at 10° from [01−1]": 2.2, "at 19° from the normal to the bc plane": 3.5}, "electron_density_of_states_mass_mₑ": 1.1, "effective_density_of_conduction_states_at_300_K_per_cm3": 3e+19, "conduction_bottom_at": "zone-boundary point k = (0.5, −0.5, 0)", "distance_to_the_next_conduction_band_of_its_spin_eV": 0.57, "distance_to_the_conduction_bottom_of_the_other_spin_eV": 0.23, "hole_mass_mₑ": 3.7, "hole_masses_by_direction_mₑ": {"at 13° from [110]": 2.0, "at 19° from the normal to the ab plane": 4.9, "at 21° from [1−10]": 9.7}, "hole_density_of_states_mass_mₑ": 2.9, "effective_density_of_valence_states_at_300_K_per_cm3": 1.3e+20, "valence_top_at": "zone-boundary point k = (0.5, 0, 0)", "distance_to_the_next_valence_band_of_its_spin_eV": 0.18, "distance_to_the_valence_top_of_the_other_spin_eV": 0.33}, "structure": {"cell": {"a": 5.268, "b": 5.218, "c": 5.952, "alpha": 105.46, "beta": 89.62, "gamma": 100.75}, "sites": [["Ti", "1a", 0, 0, 0], ["Ti", "1a", 0.0043, 0.0068, 0.4846], ["Ti", "1a", 0.2346, 0.4862, 0.3704], ["Ti", "1a", 0.2799, 0.499, 0.8458], ["Ti", "1a", 0.5284, 0.9892, 0.2334], ["Ti", "1a", 0.7524, 0.4692, 0.5949], ["Ti", "1a", 0.7574, 0.4552, 0.1136], ["O", "1a", 0.1092, 0.7327, 0.6772], ["O", "1a", 0.1284, 0.7385, 0.1728], ["O", "1a", 0.3738, 0.2486, 0.0588], ["O", "1a", 0.3863, 0.2311, 0.532], ["O", "1a", 0.6422, 0.7254, 0.4094], ["O", "1a", 0.6471, 0.7285, 0.9294], ["O", "1a", 0.9021, 0.2484, 0.8015]], "relaxed_in": "r²SCAN+U (U = 1.4 eV on Ti)", "starting_structure": "a calculated one from the Open Quantum Materials Database"}, "ground_state": {"method": "r²SCAN+U", "program": "dft", "energy_above_hull_meV_per_atom": 49, "magnetic_order": "ferrimagnetic"}, "notes_on_the_results": {"notes": ["The gap of these bands, 0.33 eV, is well under HSE06's, 0.64, but HSE06 can overstate the gaps of such compounds, so either may be the nearer.", "The real crystal may be a metal, without these band edges.", "The remaining notes are on the crystal's structure and ground state.", "Another structure of this formula, one from the Materials Project in space group P-62m, lies 36 meV per atom below the crystal.", "The lowest calculated mixture of competing phases rests on the fitted energy of Ti, with which that metal's compounds are usually off by 0.1 eV for each of its atoms, and seldom by over 0.3. Alloys and other metal-rich compounds of Ti are left out in r²SCAN+U, and one of them might lower the mixture."], "on_the_method": {"known_error": "We have no test on magnets or on bands as narrow as its holes', whose masses depend strongly on the functional and the U, and whose real carriers often hop as small polarons."}}, "run_times": {"this_property": ["r²SCAN+U single point with band energies, 5 runs (14 atoms, 280 k-points, spin-polarised): from 41 s (bands at 263 k-points) to 2.0 min (bands at 320 k-points) on 16 vCPUs, summing to 7.6 min.", "BoltzTraP2, band interpolation and Boltzmann transport (14 atoms, 6 bands, 693 irreducible k-points): 18 s on 4 vCPUs (AMD EPYC).", "Together these used 2.0 vCPU-hours."]}}